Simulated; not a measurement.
{"formula": "Co2TiIn", "space_group": "P4/mmm", "property": "magnetic moments under pressure", "method": {"name": "r²SCAN, from cells of slightly less and more volume with the shape and atoms relaxed, at 0 K", "program": "dft", "known_error": "In our tests of r²SCAN on three strongly magnetic metals, the net moment's fall with pressure was within 12% of the measured one in two of them, but three times too small in YFe₂, and in 29 crystals whose d ln m/d ln V was 1 or more, another meta-GGA found no magnetic order in half, and typically differed by a factor of two in the rest."}, "notes": ["The remaining notes are on the crystal's structure and ground state.", "r²SCAN puts the magnetic metals Cr, Fe and Co too low in energy beside many of their compounds, so one that has been made can seem unstable, most of all where that element is among its competing phases.", "r²SCAN can give a metal moments that are too large, or that the real one lacks, and can choose the wrong order."], "structure": {"cell": {"a": 3.037, "c": 6.178}, "sites": [["Co", "2g", 0, 0, 0.2211], ["Ti", "1c", 0.5, 0.5, 0], ["In", "1d", 0.5, 0.5, 0.5]], "relaxed_in": "r²SCAN", "starting_structure": "a calculated one from the Open Quantum Materials Database"}, "values": {"log_moment_slope_with_log_volume": 1.49, "hydrostatic_bulk_modulus_GPa": 139}, "ground_state": {"method": "r²SCAN", "program": "dft", "energy_above_hull_meV_per_atom": 40, "magnetic_order": "antiferromagnetic"}, "notes_on_the_results": {"notes": ["With 2% less and more volume (steps of 0.02 in ln V), and the shape and atoms relaxed, in the same magnetic order, the pressure changes by +2.91 and −2.65 GPa, which is a bulk modulus of 139 GPa. Each 1% of volume changes a by 0.31% and c by 0.38%.", "The integral of the spin density's size, which is 0.76 μB per atom, changes by −3.02% when squeezed and by +2.95% when stretched, so d ln m/d ln V is 1.49.", "The remaining notes are on the crystal's structure and ground state.", "The crystal lies 40 meV per atom above another structure of this formula, one from the Materials Project in space group Fm-3m."]}, "run_times": {"this_property": ["r²SCAN relaxation in a fixed cell, 5 runs (8 atoms, 768 k-points, spin-polarised): from 13 s to 40 s (both of those: 3 steps) on 16 vCPUs, summing to 2.1 min."]}}